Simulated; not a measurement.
{"formula": "LaAsP4", "space_group": "P2_1/m", "property": "effective masses", "method": {"name": "r²SCAN without spin–orbit coupling or phonons, as the bare bands' conductivity masses, averaged over each edge's carriers at 300 K", "program": "The DFT code and BoltzTraP2 26.3.1"}, "notes": ["A carrier's mass is the harmonic mean over directions.", "The distance to the next band is the least at one k-point, among the states within 0.1 eV of the edge.", "Coordinates of k are in the reciprocal axes of the conventional cell."], "caution": "Some of these results are doubtful; see the notes after them.", "structure": {"cell": {"a": 5.132, "b": 9.862, "c": 5.597, "beta": 102.21}, "sites": [["La", "2e", 0.0085, 0.25, 0.1488], ["As", "2e", 0.7101, 0.25, 0.5921], ["P", "4f", 0.2975, 0.0265, 0.8989], ["P", "4f", 0.3803, 0.0841, 0.5507]], "relaxed_in": "r²SCAN", "starting_structure": "a calculated one, made by putting other elements into a structure from the Materials Project or the Crystallography Open Database and relaxing it with the learned potential PET-OMat"}, "values": {"electron_mass_mₑ": 0.49, "electron_masses_by_direction_mₑ": {"at 12° from [101]": 0.33, "at 7° from [10−1]": 0.59, "along b": 0.76}, "electron_density_of_states_mass_mₑ": 0.55, "effective_density_of_conduction_states_at_300_K_per_cm3": 1e+19, "conduction_bottom_at": "zone-boundary point k = (0, 0, 0.5)", "distance_to_the_next_conduction_band_eV": 0.78, "hole_mass_mₑ": 1.1, "hole_masses_by_direction_mₑ": {"at 14° from a": 0.48, "at 14° from the normal to the ab plane": 2.4, "along b": 2.8}, "hole_density_of_states_mass_mₑ": 1.6, "effective_density_of_valence_states_at_300_K_per_cm3": 5.1e+19, "valence_top_at": "zone-boundary point k = (0.5, 0, 0)", "distance_to_the_next_valence_band_eV": 0.0}, "ground_state": {"method": "r²SCAN", "program": "dft", "energy_above_hull_meV_per_atom": 4, "magnetic_order": "none"}, "notes_on_the_results": {"notes": ["The gap of these bands, 0.27 eV, is well under HSE06's with spin–orbit coupling, 0.64, so their edges may be other states than the real ones, or have other shapes.", "The remaining notes are on the crystal's structure and ground state.", "In r²SCAN, a gap as narrow as this crystal's is often half the real one, or less."], "on_the_method": {"known_error": "These bands' gap is far from HSE06's, which our tests don't cover, and a light band's mass can then be off by a factor of two or more."}}, "run_times": {"this_property": ["r²SCAN single point with band energies, 6 runs (12 atoms, 84 k-points): from 11 s (bands at 62 k-points) to 23 s (bands at 259 k-points) on 16 vCPUs (AMD EPYC), summing to 1.8 min.", "BoltzTraP2, band interpolation and Boltzmann transport (12 atoms, 3 bands, 771 irreducible k-points): 21 s on 4 vCPUs (AMD EPYC).", "Together these used 30 vCPU-minutes."]}}